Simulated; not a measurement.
{"formula": "Ba6Te5S", "space_group": "C2/m", "property": "phonon spectrum", "method": {"name": "harmonic phonons by finite displacements in r²SCAN+rVV10", "program": "The DFT code for the forces and phonopy 4.13 for the interpolation, with our own scripts for the force constants and sums", "known_error": "In our tests of r²SCAN on insulators without moments, the highest optical frequency at Γ, without any longitudinal shift, was typically 1.3% from the measured one (91 crystals) and the entropy at 298 K 1.2% (62), with nine in ten within about 6 and 4%, but one soft polar mode was 30% too low."}, "notes": ["The force constants are from frozen waves at 6 distinct wavevectors, on a superlattice that is at least 16 Å across.", "The LO–TO splitting is from Born charges and ε∞ found by perturbation theory with r²SCAN.", "The optical frequencies at Γ are without the shift of the longitudinal modes.", "The sums over the modes are given whether or not the crystal survives to each temperature, and leave out anharmonicity and thermal expansion.", "An instability between the calculated wavevectors could be missed, as could a weak one to a uniform strain.", "The Debye temperature is that of a Debye spectrum with the same mean frequency, and can lie far from the usual one, which rests on the sound waves.", "The dispersion's lines are in the reciprocal axes of the conventional cell, and run from Γ up to the wave that doubles the primitive cell. A point with * is interpolated, which is least sure for the lowest branches, and can make a real mode imaginary. At ζ = 0 the longitudinal modes have their shift for that direction.", "Wavevectors q are in the reciprocal axes of the conventional cell. After ≡ comes the shortest equivalent one.", "The values leave out spin–orbit coupling.", "The remaining notes are on the crystal's structure and ground state.", "The gap in r²SCAN+rVV10 is typically 20 to 30% too narrow, by our tests.", "With spin–orbit coupling a gap in r²SCAN+rVV10 is usually too narrow, so it needn't be nearer the real one than the gap without."], "structure": {"cell": {"a": 8.474, "b": 14.668, "c": 8.464, "beta": 109.52}, "sites": [["Ba", "4i", 0.263, 0, 0.7421], ["Ba", "8j", 0.2398, 0.3408, 0.7417], ["Te", "2a", 0, 0, 0], ["Te", "4g", 0, 0.3294, 0], ["Te", "4h", 0, 0.1662, 0.5], ["S", "2d", 0, 0.5, 0.5]], "relaxed_in": "r²SCAN+rVV10", "starting_structure": "a calculated one from the Alexandria database"}, "values": {"has_imaginary_modes": false, "highest_frequency_cm-1": 175, "optical_frequencies_at_gamma_cm-1": [54, 57, 58, 62, 63, 65, 65, 68, 70, 73, 78, 84, 87, 87, 88, 89, 90, 93, 95, 98, 99, 101, 107, 107, 111, 112, 112, 113, 115, 121, 147, 148, 149], "highest_longitudinal_frequency_at_gamma_cm-1": 175, "frequencies_at_zone_boundary_cm-1": {"q = (1, 0, 0) ≡ (0, 1, 0)": [34, 35, 44, 44, 50, 56, 57, 61, 65, 66, 69, 69, 71, 72, 73, 78, 87, 87, 89, 90, 94, 96, 97, 102, 106, 108, 111, 112, 113, 114, 115, 120, 130, 147, 149, 170], "q = (1/2, 1/2, 0)": [37, 38, 47, 52, 53, 56, 56, 60, 61, 69, 69, 72, 73, 75, 77, 80, 80, 82, 83, 93, 100, 100, 102, 102, 105, 106, 108, 108, 111, 113, 113, 116, 131, 149, 150, 168], "q = (1/2, 1/2, 1/2)": [41, 42, 43, 45, 46, 47, 50, 51, 59, 66, 67, 71, 74, 78, 82, 83, 84, 86, 88, 93, 95, 98, 100, 102, 103, 108, 109, 112, 112, 113, 115, 120, 126, 148, 152, 162], "q = (1, 0, 1/2) ≡ (0, 1, 1/2)": [41, 43, 45, 46, 50, 54, 57, 57, 59, 60, 64, 69, 75, 78, 79, 79, 87, 91, 92, 93, 96, 98, 99, 100, 104, 106, 109, 110, 111, 114, 115, 119, 120, 150, 157, 158], "q = (0, 0, 1/2)": [43, 44, 47, 47, 56, 60, 60, 62, 62, 63, 64, 66, 67, 72, 76, 79, 85, 90, 90, 91, 97, 98, 98, 99, 104, 106, 107, 110, 111, 114, 114, 114, 140, 148, 148, 174]}, "dispersion_cm-1": {"(ζ, 0, 0)": {"ζ = 0": [0, 0, 0, 54, 57, 58, 62, 63, 65, 65, 70, 70, 73, 82, 84, 87, 87, 88, 89, 90, 93, 95, 99, 101, 101, 107, 107, 111, 112, 113, 115, 121, 129, 148, 148, 175], "ζ = 1/2*": [41, 43, 45, 46, 52, 56, 58, 61, 61, 63, 66, 66, 69, 77, 79, 79, 87, 89, 91, 93, 95, 97, 100, 100, 105, 105, 109, 110, 111, 111, 116, 117, 127, 149, 153, 167], "ζ = 1": [34, 35, 44, 44, 50, 56, 57, 61, 65, 66, 69, 69, 71, 72, 73, 78, 87, 87, 89, 90, 94, 96, 97, 102, 106, 108, 111, 112, 113, 114, 115, 120, 130, 147, 149, 170]}, "(0, ζ, 0)": {"ζ = 0": [0, 0, 0, 54, 57, 58, 62, 63, 65, 66, 68, 70, 73, 78, 87, 87, 88, 88, 89, 90, 93, 97, 98, 99, 101, 107, 110, 112, 112, 113, 115, 121, 127, 147, 149, 175], "ζ = 1/2*": [18, 29, 37, 49, 50, 56, 59, 60, 61, 64, 67, 72, 75, 76, 79, 82, 84, 91, 92, 92, 94, 95, 98, 103, 104, 107, 110, 112, 113, 114, 115, 118, 127, 147, 149, 173], "ζ = 1": [34, 35, 44, 44, 50, 56, 57, 61, 65, 66, 69, 69, 71, 72, 73, 78, 87, 87, 89, 90, 94, 96, 97, 102, 106, 108, 111, 112, 113, 114, 115, 120, 130, 147, 149, 170]}, "(0, 0, ζ)": {"ζ = 0": [0, 0, 0, 54, 57, 58, 62, 63, 65, 65, 70, 70, 73, 79, 84, 87, 87, 88, 90, 90, 93, 95, 99, 101, 102, 107, 107, 111, 112, 113, 115, 121, 129, 147, 148, 175], "ζ = 1/4*": [24, 24, 33, 55, 56, 57, 61, 62, 64, 65, 67, 68, 70, 77, 81, 84, 88, 89, 90, 93, 95, 96, 98, 98, 103, 106, 109, 109, 111, 114, 115, 116, 136, 148, 148, 174], "ζ = 1/2": [43, 44, 47, 47, 56, 60, 60, 62, 62, 63, 64, 66, 67, 72, 76, 79, 85, 90, 90, 91, 97, 98, 98, 99, 104, 106, 107, 110, 111, 114, 114, 114, 140, 148, 148, 174]}}, "density_of_states": {"bin_width_cm-1": 10, "percent_of_modes": [0, 0, 1, 3, 7, 10, 11, 10, 10, 11, 13, 13, 3, 0, 2, 3, 2, 1]}, "mean_frequency_cm-1": 88, "mean_frequency_by_element_cm-1": {"Ba": 82, "Te": 85, "S": 147}, "debye_temperature_of_the_mean_frequency_K": 170, "widest_gap_cm-1": 7, "branch_groups": [{"branches": 33, "range_cm-1": [0, 140], "kinetic_energy_percent": {"Ba": 54, "Te": 45}}, {"branches": 3, "range_cm-1": [147, 175], "kinetic_energy_percent": {"S": 85}}], "zero_point_energy_meV_per_atom": 16.4, "vibrational_free_energy_meV_per_atom": {"50 K": 15, "100 K": 6, "200 K": -26, "298 K": -71, "600 K": -252, "1000 K": -552}, "vibrational_entropy_J_per_K_mol_atoms": {"50 K": 9.6, "100 K": 22.6, "200 K": 38.5, "298 K": 48.2, "600 K": 65.5, "1000 K": 78.2}, "isochoric_heat_capacity_J_per_K_mol_atoms": {"50 K": 15.1, "100 K": 21.6, "200 K": 24.0, "298 K": 24.5, "600 K": 24.8, "1000 K": 24.9}, "isochoric_specific_heat_at_298_K_J_per_g_K": 0.197, "mean_on_site_force_constant_N_per_m": {"Ba": 60, "Te": 59, "S": 42}, "rms_displacement_along_one_axis_at_298_K_Å": {"Ba": 0.115, "Te": 0.114, "S": 0.121}, "rms_displacement_along_one_axis_at_0_K_Å": {"Ba": 0.042, "Te": 0.042, "S": 0.062}, "rms_displacement_by_axis_at_298_K_Å": {"Ba": {"a": 0.115, "b": 0.115, "c": 0.115}, "Te": {"a": 0.114, "b": 0.114, "c": 0.114}, "S": {"a": 0.122, "b": 0.121, "c": 0.122}}}, "ground_state": {"method": "r²SCAN+rVV10", "program": "dft", "energy_above_hull_meV_per_atom": 23, "magnetic_order": "none"}, "notes_on_the_results": {"notes": ["The zone's boundary is listed only where a wave doubles the cell. The softest mode there has 50% of its kinetic energy on Te and 50% on Ba."]}, "run_times": {"this_property": ["r²SCAN+rVV10 single point, 99 runs: from 11 s (12 atoms, 4×4×4 k-mesh) to 40 s (24 atoms, 32 k-points) on 16 vCPUs (AMD EPYC), summing to 44 min.", "r²SCAN DFPT permittivity and Born charges with their ground state (12 atoms, 36 k-points, further k-points of its own for the field's response): 52 s on 16 vCPUs (AMD EPYC).", "phonopy, phonon spectrum and thermal properties from given force constants (12 atoms): 3 s on 4 vCPUs (AMD EPYC).", "phonopy, phonon density of states from given force constants (12 atoms): 2 s on 4 vCPUs (AMD EPYC).", "phonopy, phonon dispersion from given force constants (12 atoms): 2 s on 4 vCPUs (AMD EPYC).", "Together these used 12 vCPU-hours."]}}